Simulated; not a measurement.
{"formula": "Na2Ni(CN)4·3H2O", "space_group": "P-1", "property": "Bader charges", "method": {"name": "r²SCAN+rVV10, with Bader's analysis of the density", "program": "our DFT code", "known_error": "In our tests on over 100 crystals, our DFT code's and VASP's mean charges of an element differed by 0.01 e in the median, and by about 0.3 e at most, in perchlorates, where our DFT code's match a calculation with all the electrons."}, "notes": ["A Bader charge is not an oxidation state: in a salt it's usually smaller, and in an alloy it also counts how the atoms share the space.", "Our own script averages the atoms' charges, and gives any maximum of the density on a bond between two like atoms of a non-metal or metalloid to those atoms.", "The remaining notes are on the crystal's structure and ground state.", "The gap in r²SCAN+rVV10 is typically 20 to 30% too narrow, by our tests."], "caution": "The crystal's structure or ground state is in some doubt; see the notes after the results.", "values": {"mean_charges_e": {"Na": 0.89, "Ni": 0.77, "C": 0.86, "O": -1.24, "N": -1.48, "H": 0.61}, "mean_basin_volumes_Å3": {"Na": 8.5, "Ni": 12.4, "C": 11.1, "O": 19.7, "N": 20.8, "H": 2.3}}, "structure": {"cell": {"a": 7.03, "b": 8.769, "c": 15.044, "alpha": 89.44, "beta": 87.59, "gamma": 83.23}, "sites": [["Na", "1a", 0, 0, 0], ["Na", "1g", 0, 0.5, 0.5], ["Na", "2i", 0.2362, 0.0691, 0.1942], ["Na", "2i", 0.3171, 0.4227, 0.311], ["Na", "2i", 0.4544, 0.2571, 0.7564], ["Ni", "2i", 0.2464, 0.511, 0.9877], ["Ni", "2i", 0.2483, 0.9902, 0.5165], ["C", "2i", 0.1929, 0.465, 0.8734], ["C", "2i", 0.2137, 0.316, 0.0241], ["C", "2i", 0.2202, 0.7932, 0.5502], ["C", "2i", 0.2384, 0.0437, 0.634], ["C", "2i", 0.2744, 0.1876, 0.4824], ["C", "2i", 0.2631, 0.9343, 0.3996], ["C", "2i", 0.2781, 0.7093, 0.9565], ["C", "2i", 0.3009, 0.5531, 0.1018], ["O", "2i", 0.033, 0.8896, 0.1438], ["O", "2i", 0.0544, 0.6108, 0.3564], ["O", "2i", 0.0567, 0.2796, 0.2648], ["O", "2i", 0.4619, 0.4194, 0.6312], ["O", "2i", 0.4992, 0.2111, 0.2393], ["O", "2i", 0.4961, 0.9077, 0.1196], ["N", "2i", 0.16, 0.4358, 0.8006], ["N", "2i", 0.1923, 0.1936, 0.0499], ["N", "2i", 0.2005, 0.6686, 0.5732], ["N", "2i", 0.2369, 0.0717, 0.7095], ["N", "2i", 0.2869, 0.3132, 0.4594], ["N", "2i", 0.2993, 0.8364, 0.9394], ["N", "2i", 0.2767, 0.8968, 0.3253], ["N", "2i", 0.3331, 0.582, 0.1746], ["H", "2i", 0.0165, 0.6435, 0.7709], ["H", "2i", 0.0222, 0.7244, 0.6809], ["H", "2i", 0.0334, 0.3928, 0.6918], ["H", "2i", 0.0735, 0.1024, 0.812], ["H", "2i", 0.095, 0.7859, 0.1508], ["H", "2i", 0.1025, 0.7095, 0.3495], ["H", "2i", 0.3567, 0.497, 0.6161], ["H", "2i", 0.4168, 0.0197, 0.9012], ["H", "2i", 0.4145, 0.8671, 0.7322], ["H", "2i", 0.4356, 0.7729, 0.8175], ["H", "2i", 0.4554, 0.8652, 0.0654], ["H", "2i", 0.5074, 0.6337, 0.4244]], "relaxed_in": "r²SCAN+rVV10", "starting_structure": "a measured one from the Crystallography Open Database"}, "ground_state": {"method": "r²SCAN+rVV10", "program": "our DFT code", "energy_above_hull_meV_per_atom": 172, "magnetic_order": "none"}, "notes_on_the_results": {"notes": ["The remaining notes are on the crystal's structure and ground state.", "Its volume ends 7% smaller than in the measured structure from which it began."]}, "run_times": {"this_property": ["Our DFT code, r²SCAN+rVV10 single point with Bader charges (80 atoms, 48 k-points): 77 s on 16 vCPUs (AMD EPYC)."]}}